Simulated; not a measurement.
{"formula": "Y2ZnBi4", "space_group": "P-4m2", "property": "relaxed structure and formation energy", "method": {"name": "r²SCAN+rVV10", "program": "dft"}, "notes": ["A learned potential took the relaxation's first steps, and DFT finished it. No distortion of lower symmetry was looked for, except any that an order of spins or orbitals brings, so the crystal may be unstable against one.", "The hull is built from a list of measured and predicted phases of these elements, in the same method. Most of those were relaxed by a learned potential and then loosely by DFT, which in a few left the potential's cell as it was.", "In our tests the cohesive energies of 22 transition metals missed by 0.4 eV per atom on average, and a compound carries its elements' errors in proportion.", "Without spin–orbit coupling, which lowers free atoms of Tl, Pb, Bi and Po, the cohesive energy is too high.", "The states at the Fermi level are averaged over about 0.1 eV.", "A label such as Bi1 counts that element's sites, in the structure's order.", "The formation energy is relative to hcp Y (ferromagnetic in r²SCAN+rVV10, unlike the real metal; the moments lower that metal by about 40 meV per Y atom), hcp Zn and rhombohedral Bi.", "Our list of phases has no other structure of this formula, so none was compared."], "values": {"formation_energy_eV_per_atom": -0.59, "energy_above_hull_meV_per_atom": 69, "cohesive_energy_eV_per_atom": 3.53, "band_gap_eV": 0.0, "states_at_fermi_level_per_eV_per_atom": 0.26, "unenhanced_sommerfeld_coefficient_mJ_per_K2_per_mol_of_atoms": 0.6, "density_g_per_cm3": 9.13, "volume_Å3_per_atom": 28.03, "magnetic_order": "none", "formation_energy_with_spin_orbit_eV_per_atom": -0.57, "band_gap_with_spin_orbit_eV": 0.0, "states_at_fermi_level_with_spin_orbit_per_eV_per_atom": 0.29, "dimensions_of_bonding": 3, "is_polar": false, "nearest_neighbours_Å": {"Zn–Bi": 2.73, "Bi–Bi": 3.17, "Y–Zn": 3.27}, "neighbours": {"Y": "2 Zn at 3.27 Å and 8 Bi (4 at 3.27 and 4 at 3.36 Å) [1 more Bi at 3.94 Å]", "Zn": "4 Bi at 2.73 Å and 4 Y at 3.27 Å", "Bi1": "4 Bi at 3.17 Å and 4 Y at 3.36 Å", "Bi2": "4 Bi at 3.17 Å and 4 Y at 3.36 Å", "Bi3": "2 Zn at 2.73 Å (110° apart) and 4 Y at 3.27 Å"}, "lowest_mixture_of_other_formulas": [{"formula": "YBi", "space_group": "Fm-3m", "share_of_atoms": 0.538, "formation_energy_eV_per_atom": -1.141, "structure_is_from": "the Materials Project"}, {"formula": "Bi", "share_of_atoms": 0.302}, {"formula": "Y2Zn17", "space_group": "R-3m", "share_of_atoms": 0.16, "formation_energy_eV_per_atom": -0.287, "structure_is_from": "the Materials Project"}], "energy_above_that_mixture_meV_per_atom": 69}, "structure": {"cell": {"a": 4.481, "c": 9.77}, "sites": [["Y", "2g", 0, 0.5, 0.2434], ["Zn", "1a", 0, 0, 0], ["Bi", "1c", 0.5, 0.5, 0.5], ["Bi", "1d", 0, 0, 0.5], ["Bi", "2g", 0, 0.5, 0.8396]], "relaxed_in": "r²SCAN+rVV10", "before_relaxation": {"source": "a guess, made by putting other elements into another crystal's structure, and relaxing or resizing it with learned potentials", "space_group": "P-4m2", "cell": {"a": 4.523, "c": 9.709}, "sites": [["Y", "2g", 0, 0.5, 0.2408], ["Zn", "1a", 0, 0, 0], ["Bi", "1c", 0.5, 0.5, 0.5], ["Bi", "1d", 0, 0, 0.5], ["Bi", "2g", 0, 0.5, 0.8426]]}}, "notes_on_the_results": {"notes": ["The values with spin–orbit coupling rest on a further run, with no atom moved. All the others leave it out. In our tests on four compounds of Pb, formation energies lay 0.12 eV per atom below measured enthalpies on average without the coupling, and 0.03 below with it. The coupling's change in the states at the Fermi level is only rough, above all near a band's edge, since its tetrahedra aren't corrected for the bands' curvature.", "The relaxed crystal is itself among the listed phases, one built by analogy with a form of Ce₂ZnBi₄.", "No lower state came from starting with parallel spins.", "Its electrons could fill whole bands, but these overlap the next by at least 1.38 eV."], "on_the_method": {"known_error": "On compounds with a large volume per atom in our tests, it missed measured formation enthalpies by 0.06 eV per atom and volumes by 1.7% on average. Its competing phases and elements may have used any of our builds. Put on one zero, their energies agreed within 0.13 meV per atom in nine of ten, but about one magnetic run in fifty ended in another state."}}, "run_times": {"relaxation_and_ground_state": ["The learned potential PET-MAD, first guess at the structure, which DFT may not use (7 atoms): 9 s on 4 vCPUs (AMD EPYC).", "r²SCAN+rVV10 single point, 5 runs (7 atoms): from 10 s (192 k-points, light settings) to 18 s (432 k-points) on 4 vCPUs (AMD EPYC), summing to 72 s.", "r²SCAN+rVV10 relaxation (7 atoms, 192 k-points, 5 steps): 9 s on 16 vCPUs (AMD EPYC).", "r²SCAN+rVV10 single point with band energies (7 atoms, 216 k-points, bands at 115 k-points): 11 s on 16 vCPUs (AMD EPYC).", "r²SCAN+rVV10 single point with density of states (7 atoms, 147 k-points, 1,176-point k-mesh for the density of states): 9 s on 16 vCPUs (AMD EPYC).", "r²SCAN+rVV10+SOC single point with density of states (7 atoms, 147 k-points, 1,176-point k-mesh for the density of states): 22 s on 16 vCPUs (AMD EPYC).", "Together these used 19 vCPU-minutes."]}}